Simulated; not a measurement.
{"formula": "PdF3", "space_group": "R-3c", "property": "phonon spectrum", "method": {"name": "harmonic phonons by finite displacements in r²SCAN", "program": "Our DFT code for the forces and phonopy 4.13 for the interpolation, with our own scripts for the force constants and sums", "known_error": "In our tests of r²SCAN, 11 of 136 crystals with a measured structure had an imaginary mode, and in 7 crystals whose lowest mode was at 20i to 73i cm⁻¹, VASP's lay within 9 cm⁻¹ of it."}, "notes": ["The force constants are from frozen waves at 8 distinct wavevectors, on a superlattice that is at least 14 Å across.", "The electrons are smeared by 0.15 eV, which weakens any anomaly that comes from the Fermi surface.", "The zone's boundary is listed only where a wave doubles the cell.", "The k-points can move a metal's low modes far: in our tests a denser mesh raised one by half in one metal, and made a large imaginary one real in another.", "The spectrum is that of this magnetic state, and weak moments that the real metal lacks could hide an instability.", "The dispersion's lines are in the reciprocal axes of the conventional cell, and run from Γ up to the wave that doubles the primitive cell. A point with * is interpolated, which is least sure for the lowest branches, and can make a real mode imaginary.", "A negative frequency is an imaginary one.", "Wavevectors q are in the reciprocal axes of the conventional cell.", "The remaining notes are on the crystal's structure and ground state.", "A real form can lie above another if it is made at high pressure or temperature. DFT can also misrank two forms, as r²SCAN puts rutile above anatase, and hcp Co above bcc.", "Without a U, r²SCAN can turn an insulating oxide or halide with moments into a metal.", "r²SCAN can give a metal moments that are too large, or that the real one lacks, and can choose the wrong order."], "caution": "Some of these results are doubtful; see the notes after them.", "structure": {"cell": {"a": 5.033, "c": 14.111}, "sites": [["Pd", "6b", 0, 0, 0], ["F", "18e", 0.3509, 0, 0.25]], "relaxed_in": "r²SCAN", "starting_structure": "a calculated one from the Materials Project"}, "values": {"has_imaginary_modes": true, "most_imaginary_frequency_cm-1": -493, "most_imaginary_at": "Γ", "highest_frequency_cm-1": 526, "optical_frequencies_at_gamma_cm-1": [-493, -111, -111, 136, 136, 193, 193, 201, 204, 204, 218, 221, 266, 282, 282, 350, 352, 352, 518, 518, 519], "frequencies_at_zone_boundary_cm-1": {"q = (0, 1/2, 1)": [-243, -104, 80, 80, 114, 119, 128, 159, 165, 178, 182, 216, 222, 238, 249, 251, 260, 290, 360, 378, 398, 517, 518, 520], "q = (1/2, 0, 1/2)": [102, 102, 108, 108, 130, 130, 167, 167, 203, 203, 227, 227, 298, 298, 317, 317, 336, 336, 426, 426, 439, 439, 442, 442], "q = (0, 0, 3/2)": [102, 102, 102, 102, 140, 140, 189, 189, 189, 189, 214, 214, 319, 319, 319, 319, 319, 319, 425, 425, 439, 439, 439, 439]}, "dispersion_cm-1": {"(ζ, 0, 0)": {"ζ = 0": [-493, -111, -111, 0, 0, 0, 136, 136, 193, 193, 201, 204, 204, 218, 221, 266, 282, 282, 350, 352, 352, 518, 518, 519], "ζ = 3/8*": [-73, 70, 81, 104, 128, 138, 154, 180, 184, 194, 222, 229, 230, 270, 282, 303, 315, 330, 361, 386, 436, 444, 502, 503], "ζ = 3/4": [-129, 57, 94, 117, 128, 135, 145, 172, 185, 187, 199, 223, 231, 274, 306, 309, 327, 332, 379, 428, 435, 436, 449, 519], "ζ = 9/8*": [-142, 71, 75, 109, 117, 132, 171, 176, 182, 199, 201, 215, 231, 264, 293, 297, 315, 323, 364, 375, 433, 441, 504, 508], "ζ = 3/2": [-243, -104, 80, 80, 114, 119, 128, 159, 165, 178, 182, 216, 222, 238, 249, 251, 260, 290, 360, 378, 398, 517, 518, 520]}, "(ζ, ζ, 0)": {"ζ = 0": [-493, -111, -111, 0, 0, 0, 136, 136, 193, 193, 201, 204, 204, 218, 221, 266, 282, 282, 350, 352, 352, 518, 518, 519], "ζ = 1/6*": [-249, 41, 79, 79, 134, 138, 165, 169, 189, 192, 209, 223, 229, 268, 280, 300, 302, 322, 370, 374, 395, 486, 486, 521], "ζ = 1/4": [-110, 58, 103, 106, 129, 134, 140, 161, 180, 188, 220, 224, 235, 266, 304, 311, 316, 340, 381, 426, 434, 437, 452, 519], "ζ = 1/3*": [-99, 73, 106, 111, 123, 125, 128, 159, 171, 180, 221, 230, 240, 264, 284, 290, 300, 300, 387, 388, 389, 480, 492, 517], "ζ = 1/2": [-243, -104, 80, 80, 114, 119, 128, 159, 165, 178, 182, 216, 222, 238, 249, 251, 260, 290, 360, 378, 398, 517, 518, 520]}, "(0, 0, ζ)": {"ζ = 0": [-493, -111, -111, 0, 0, 0, 136, 136, 193, 193, 201, 204, 204, 218, 221, 266, 282, 282, 350, 352, 352, 518, 518, 519], "ζ = 3/8*": [-444, -49, -49, 38, 65, 65, 139, 139, 193, 193, 202, 211, 211, 217, 218, 276, 286, 286, 352, 355, 355, 514, 515, 515], "ζ = 3/4*": [-291, 51, 51, 78, 118, 118, 170, 170, 192, 192, 202, 212, 220, 251, 251, 295, 297, 297, 358, 366, 366, 502, 504, 504], "ζ = 9/8*": [82, 82, 113, 114, 115, 115, 185, 185, 191, 191, 211, 212, 257, 306, 306, 311, 311, 314, 370, 392, 392, 477, 479, 479], "ζ = 3/2": [102, 102, 102, 102, 140, 140, 189, 189, 189, 189, 214, 214, 319, 319, 319, 319, 319, 319, 425, 425, 439, 439, 439, 439]}}, "density_of_states": {"bin_width_cm-1": 40, "percent_of_modes": [1, 4, 9, 12, 12, 12, 7, 11, 3, 9, 3, 3, 9, 1], "percent_imaginary": 3.6}, "mean_frequency_cm-1": null, "zero_point_energy_meV_per_atom": null, "vibrational_entropy_J_per_K_mol_atoms": null, "isochoric_heat_capacity_J_per_K_mol_atoms": null}, "ground_state": {"method": "r²SCAN", "program": "our DFT code", "energy_above_hull_meV_per_atom": 20, "magnetic_order": "ferromagnetic"}, "notes_on_the_results": {"notes": ["The imaginary modes weren't calculated again with more k-points, although too few can make one where the bands are steep.", "There are imaginary modes at 6 of the 8 wavevectors that were calculated. The lowest calculated mode is 493i cm⁻¹ at Γ. It has 100% of its kinetic energy on F. F moves furthest. So in r²SCAN the crystal would distort at 0 K, but that functional can invent such a mode in a magnetic metal. In our test it gave a stable ferromagnet (hcp Co) a mode of about 250i cm⁻¹ in two codes, where PBEsol has a real one at 266 cm⁻¹.", "The sums over the modes don't count as values, since they need every mode to be real. With every imaginary mode, which is 3.6% of all, taken as a real one of the same size, the sums over the zone give a mean frequency of 254 cm⁻¹, a zero-point energy of 47.2 meV per atom, and at 298 K an entropy of 25.6 and a heat capacity of 21.6 J/(K·mol of atoms). The lowest gap in the spectrum runs from 340 to 350 cm⁻¹.", "It's calculated as a metal, without LO–TO splitting, so if the real crystal has a gap, the top of each band of modes may be too low.", "The forces are those of its calculated ferromagnetic order at 0 K.", "The remaining notes are on the crystal's structure and ground state.", "The crystal lies 20 meV per atom above another structure of this formula, one from our own calculations in space group R-3.", "The gap depends on the magnetic order: on the k-points of the final runs in r²SCAN, an order with opposed spins at +9.2 meV per Pd has a gap of about 0.5 eV, where the given order has none.", "The Pd ions lie on a symmetry axis and, by a rough count from the net moment, may have their d level partly filled, and no run started from a Jahn–Teller distortion that alternates from ion to ion. So r²SCAN could have missed a gap that needs such a distortion, or an order of the orbitals or charges."]}, "run_times": {"this_property": ["Our DFT code, r²SCAN single point, 50 runs (spin-polarised): from 11 s (8 atoms, 1,024 k-points) to 3.2 min (32 atoms, 256 k-points) on 16 vCPUs (AMD EPYC), summing to 92 min.", "phonopy, phonon spectrum and thermal properties from given force constants (8 atoms): 2 s on 4 vCPUs (Intel Xeon).", "phonopy, phonon density of states from given force constants (8 atoms): 2 s on 4 vCPUs (Intel Xeon).", "phonopy, phonon dispersion from given force constants (8 atoms): 2 s on 4 vCPUs (Intel Xeon).", "Together these used 25 vCPU-hours."]}}